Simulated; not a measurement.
{"formula": "LaOS", "space_group": "Cmce", "property": "doping limits", "method": {"name": "r²SCAN supercells of the charged native defects, at one k-point, corrected for their size, and set against HSE06's band edges", "program": "VASP 6.6.1, with our DFT code for the band edges and the permittivity, and pydefect 0.10.1 for the correction", "known_error": "Where two crystals' limits differed by 0.75 eV or more, the one with the lower value had reached the higher measured carrier density in 26 of 26 p-type pairs, mostly against three oxides, and 36 of 47 n-type ones, and in wide gaps the limits can be too hopeful by 0.7 eV or more."}, "notes": ["The limits are from vacancies of La, O and S; the vacancy of a whole S₂ group; interstitial La, O and S; the antisites La on O, La on S, O on La, O on S, S on La and S on O. Net charges are in brackets, with any spin. The elements' usual charges are no guide here, so each is taken with its electrons paired at growing charges of both signs, up to one that is too great for it, and beyond 4 only as far as its ions' full charges lead. One that involves only La keeps its usual charge, though. Unpaired electrons are tried where one of those states has a level for them. A listed state needn't be the defect's stable one anywhere in the gap, and at a high charge may include carriers that the host traps beside it. A defect that rebuilds its bonds in a way that wasn't calculated may cost less, which would make a limit too hopeful. No group was calculated as an interstitial. The supercell has 72 atoms, and its images lie 11.9 Å apart. There, at one mean-value k-point, away from Γ, VASP relaxed 126 defect structures with PBEsol, and then, with r²SCAN, each defect's best at each charge that it held. A relaxation stops, often at its first step in the second functional, once it is predicted to gain under 4 meV more in the first or 8 meV in the second, and that gain is counted. One that runs out of steps may have up to 50 meV left. The size correction (after Kumagai and Oba) uses a static permittivity of 12.6 to 16.8 by axis.", "A limit is the Fermi level at which the first of these native defects costs nothing, and says nothing of whether a dopant dissolves or is shallow.", "The remaining notes are on the crystal's structure and ground state.", "The gap in r²SCAN is typically 20 to 30% too narrow, by our tests."], "caution": "Some of these results are doubtful; see the notes after them.", "values": {"host_band_gap_eV": 2.5, "p_type_limit_above_valence_band_eV": -0.66, "n_type_limit_below_conduction_band_eV": 0.91, "growth_for_these_limits": "the best for each doping", "are_only_lower_bounds": true}, "structure": {"cell": {"a": 13.271, "b": 5.95, "c": 5.945}, "sites": [["La", "8d", 0.1612, 0, 0], ["O", "8e", 0.25, 0.2442, 0.25], ["S", "8f", 0, 0.1247, 0.625]], "relaxed_in": "r²SCAN", "starting_structure": "a measured one from the Crystallography Open Database"}, "ground_state": {"method": "r²SCAN", "program": "our DFT code", "energy_above_hull_meV_per_atom": 0, "magnetic_order": "none"}, "notes_on_the_results": {"notes": ["Aligned by the mean electrostatic potential, HSE06's valence-band top lies 0.35 eV below r²SCAN's, and its conduction-band bottom 0.30 eV above r²SCAN's, whose gap is 1.85 eV with the supercell's settings. The chemical potentials are bounded by the crystal's competing phases, calculated in our DFT code with r²SCAN at 0 K, and by O₂ at 1000 K and 1 bar, with free energies from CODATA and the NIST-JANAF tables. Any lower form of its own formula is ignored.", "p-type limit: −0.66 eV, counted from the valence-band top into the gap, and so inside the band. Only with the Fermi level there would the S₂ vacancy (2+) cost nothing. This is in the growth that favours p-type doping most, with chemical potentials, counted from the elements at 0 K, of −6.29 eV for La, −2.33 eV for O and −0.08 eV for S, in equilibrium with solid LaS₂ from the Materials Project and solid La₂O₂(SO₄) from the Materials Project.", "In that growth, with the Fermi level at the valence-band top, the formation energies, in the order in which the donors would pin it, are 1.31 eV for the S₂ vacancy (2+), 1.65 eV for the O vacancy (2+), 8.76 eV for La on O (5+), 1.77 eV for the S₂ vacancy (+, spin 1/2), 5.56 eV for La on S (3+), 3.74 eV for S on La (2+, spin 1/2), 6.05 eV for interstitial La (3+), 8.81 eV for La on O (4+, spin 1/2), 2.52 eV for the O vacancy (+, spin 1/2), 2.91 eV for S on La (+), 9.40 eV for La on O (3+), 6.58 eV for interstitial La (2+, spin 1/2), 9.15 eV for La on O (2+, spin 1/2), 6.30 eV for La on S (+), 8.85 eV for O on La (+) and 10.34 eV for La on O (+). Where a defect costs more at a greater charge, by these energies it never takes that charge with the Fermi level in the gap. Around the S₂ vacancy (2+), its 2 nearest S (at first 3.16 Å away) move about 0.6 Å inwards, and its 8 nearest La (at first 3.66 Å away) move about 0.1 Å outwards, counted from where the group's middle was.", "n-type limit: 0.91 eV, counted from the conduction-band bottom into the gap. With the Fermi level there, the La vacancy (3−) costs nothing. This is in the growth that favours n-type doping most, with chemical potentials, counted from the elements at 0 K, of −6.25 eV for La, −2.35 eV for O and −0.10 eV for S, in equilibrium with solid LaS₂ from the Materials Project and solid La₂O₂S from the Materials Project.", "In that growth, with the Fermi level at the conduction-band bottom, the formation energies, in the order in which the acceptors would pin it, are −2.73 eV for the La vacancy (3−), −1.48 eV for the S₂ vacancy (2−), −2.50 eV for O on S (4−), −1.66 eV for the S₂ vacancy (3−, spin 1/2), −2.17 eV for the S vacancy (4−), −2.10 eV for the S₂ vacancy (4−), −1.47 eV for O on S (3−, spin 1/2), −1.46 eV for the S vacancy (3−, spin 1/2), −2.42 eV for S on La (5−), −1.87 eV for S on O (4−), −1.81 eV for interstitial S (4−), −2.63 eV for S on La (6−, spin 1/2), −2.11 eV for S on O (5−, spin 1/2), −0.84 eV for O on S (2−), −1.66 eV for S on La (4−, spin 1/2), −1.64 eV for interstitial O (4−), −0.80 eV for the S vacancy (2−), −1.04 eV for interstitial S (3−, spin 1/2), −0.98 eV for interstitial O (3−, spin 1/2), −0.87 eV for S on O (3−, spin 1/2), −0.57 eV for interstitial S (2−), −0.81 eV for S on La (3−), −0.30 eV for interstitial O (2−), −0.56 eV for the O vacancy (4−), −0.22 eV for S on O (2−), −0.17 eV for O on La (5−), 0.03 eV for the S₂ vacancy (−, spin 1/2), 0.16 eV for the O vacancy (3−, spin 1/2), 0.07 eV for the S vacancy (−, spin 1/2), 0.61 eV for O on La (4−, spin 1/2), 0.47 eV for O on La (3−), 0.86 eV for S on O (−, spin 1/2), 1.01 eV for interstitial S (−, spin 1/2), 2.49 eV for O on La (2−, spin 1/2), 2.51 eV for the O vacancy (2−), 3.98 eV for La on S (3−), 1.45 eV for S on La (−), 6.91 eV for La on O (4−, spin 1/2), 4.85 eV for La on S (2−, spin 1/2), 8.34 eV for La on O (3−), 3.49 eV for the O vacancy (−, spin 1/2), 8.74 eV for La on O (2−, spin 1/2), 5.54 eV for La on S (−), 5.75 eV for O on La (−) and 10.02 eV for La on O (−). Where a defect costs more at a greater charge, by these energies it never takes that charge with the Fermi level in the gap. For a lower form of O on La (5−) there is only a rough estimate from PBEsol, by which it would pin the Fermi level later. Around the La vacancy (3−), its 4 nearest O (at first 2.39 to 2.43 Å away) move about 0.3 Å outwards.", "HSE06 often falls short in a gap this wide. DD-RSH-CAM, a hybrid whose exact exchange follows the crystal's screening in r²SCAN, puts the band edges 3.0 eV apart, by our DFT code and without spin–orbit coupling. In oxides that is often 0.5 eV or more too wide. With its edges in place of HSE06's, the same defects would give a p-type limit of −0.44 eV and an n-type limit of 1.21 eV. In our tests on four oxides and nitrides, published n-type limits lay within about 0.2 eV of DD-RSH-CAM's, and three p-type ones between the two hybrids'.", "The O vacancy (4+), the O vacancy (3+), the S vacancy (2+), the S vacancy (+), the S₂ vacancy (4+), the S₂ vacancy (3+), interstitial O (2+), interstitial O (+), interstitial S (2+), interstitial S (+), La on S (5+), La on S (2+), La on S (4+), O on La (3+), O on La (2+), O on S (2+), O on S (+), S on La (3+), S on O (2+) and S on O (+) are left out, since each doesn't hold that charge here, and takes electrons from the valence band or from distant atoms. Whether a defect holds a charge was tested only in PBEsol or r²SCAN, so a state that is left out might be held with the Fermi level between r²SCAN's band edge and HSE06's. The p-type limit lies beyond r²SCAN's own band edge, so such a state could pin the Fermi level sooner. A hole or an electron in a wide orbital that is made of a band's own states is taken to move with that band's edge from r²SCAN to HSE06. The formation energies above include that change, which is 0.70 eV for O on La (+), 0.70 eV for S on La (2+, spin 1/2), 0.70 eV for O on La (−) and 0.35 eV for O on La (2−, spin 1/2).", "A self-trapped electron in the perfect crystal, which isn't counted here, costs nothing with the Fermi level 0.93 eV below the conduction-band bottom, so by this method it pins the Fermi level there first."]}, "run_times": {"this_property": ["Our DFT code, r²SCAN single point (12 atoms, 36 k-points): 7 s on 4 vCPUs (AMD EPYC).", "Our DFT code, HSE06 single point with band energies (12 atoms, 36 k-points, bands at 2 k-points): 71 s on 16 vCPUs (AMD EPYC).", "Our DFT code, r²SCAN single point with band energies (12 atoms, 90 k-points, bands at 4 k-points): 12 s on 4 vCPUs (AMD EPYC).", "Our DFT code, r²SCAN DFPT Γ-point phonons, permittivity and Born charges with their ground state (12 atoms, 64 k-points, further k-points of its own for the field's response): 41 s on 16 vCPUs (AMD EPYC).", "pydefect, finite-size charge corrections, 189 runs: 1 to 4 s each on 4 vCPUs, summing to 7.0 min.", "Our DFT code, r²SCAN DFPT permittivity and Born charges with their ground state (12 atoms, 64 k-points, further k-points of its own for the field's response): 27 s on 16 vCPUs (AMD EPYC).", "Our DFT code, RPA@r²SCAN dielectric matrix at one q-point with its ground state (12 atoms, 4 k-points, 979 empty bands, 150 eV screening cutoff): 42 s on 16 vCPUs (Intel Xeon).", "Our DFT code, DD-RSH-CAM single point (12 atoms, 36 k-points): 45 s on 16 vCPUs (AMD EPYC).", "Our DFT code, DD-RSH-CAM's screened stand-in single point with band energies (12 atoms, 36 k-points, bands at 2 k-points): 63 s on 16 vCPUs (AMD EPYC).", "Its runs, timed or not, include those on the perfect crystal, and any on an element, but not those behind its hull of competing phases."]}}